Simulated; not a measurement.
{"formula": "KYCu2O4", "space_group": "P4/mmm", "property": "effective masses", "method": {"name": "r²SCAN without spin–orbit coupling or phonons, as the bare bands' conductivity masses, averaged over each edge's carriers at 300 K", "program": "The DFT code and BoltzTraP2 26.3.1", "known_error": "We have no test on magnets, whose masses depend strongly on the functional."}, "notes": ["A carrier's mass is the harmonic mean over directions.", "The distance to the next band is the least at one k-point, among the states within 0.1 eV of the edge.", "The moments are held in their order, which a real crystal may have lost at 300 K. Another order, even of nearly the same energy, can halve or double a heavy mass.", "Values are capped at 50 mₑ. A heavier mass is only rough, and the interpolation's noise can make it far too light.", "The remaining notes are on the crystal's structure and ground state.", "r²SCAN binds monovalent Cu in oxides too weakly against divalent Cu and the metal, by about 0.1 eV for each Cu atom in our test against measurement. So it makes Cu₂O unstable against CuO and Cu, though the real one is stable.", "r²SCAN can choose the wrong magnetic order, or give one to a crystal that really has none."], "caution": "Some of these results are doubtful; see the notes after them.", "values": {"electron_mass_mₑ": 0.84, "electron_masses_by_direction_mₑ": {"in the ab plane": 0.57, "along c": 14}, "electron_density_of_states_mass_mₑ": 2.3, "effective_density_of_conduction_states_at_300_K_per_cm3": 8.5e+19, "distance_to_the_next_conduction_band_of_its_spin_eV": 0.0, "hole_mass_mₑ": 0.49, "hole_masses_by_direction_mₑ": {"in the ab plane": 0.33, "along c": "over 50"}, "hole_density_of_states_mass_mₑ": 4.1, "effective_density_of_valence_states_at_300_K_per_cm3": 2.1e+20, "distance_to_the_next_valence_band_of_its_spin_eV": 0.0}, "structure": {"cell": {"a": 3.846, "c": 7.036}, "sites": [["K", "1a", 0, 0, 0], ["Y", "1b", 0, 0, 0.5], ["Cu", "2h", 0.5, 0.5, 0.2795], ["O", "4i", 0, 0.5, 0.2978]], "relaxed_in": "r²SCAN", "starting_structure": "a calculated one from the Materials Project"}, "ground_state": {"method": "r²SCAN", "program": "dft", "energy_above_hull_meV_per_atom": 6, "magnetic_order": "antiferromagnetic"}, "notes_on_the_results": {"notes": ["Two bands of one spin meet at the conduction bottom, to within 5 meV.", "Holes: 0.33 mₑ in the ab plane and over 900 along c, with a harmonic mean of 0.49. Their density-of-states mass, with all bands and valleys, is 4.10 mₑ. At the edge's own wavevector, the next band of its spin lies 0.02 eV lower. Among the states within 0.1 eV of the edge, that vertical distance falls to zero.", "The gap of these bands, 0.25 eV, is well under HSE06's, 2.42, but HSE06 can overstate the gaps of such compounds, so either may be the nearer.", "The magnetic cell is twice as large as the crystal's primitive cell. That folds the bands, so the next band can be the same one, brought from another wavevector.", "The remaining notes are on the crystal's structure and ground state.", "Without a U, the gap in r²SCAN of a compound with moments on an open d shell can be several times too narrow."]}, "run_times": {"this_property": ["r²SCAN single point with band energies, 6 runs (16 atoms, 192 k-points, spin-polarised): from 11 s (bands at 39 k-points) to 76 s (bands at 320 k-points) on 16 vCPUs, summing to 2.9 min.", "r²SCAN single point with band energies (16 atoms, 192 k-points, bands at 2 k-points, spin-polarised): 47 s on 4 vCPUs (Intel Xeon).", "BoltzTraP2, band interpolation and Boltzmann transport (16 atoms, 8 bands, 656 irreducible k-points): 20 s on 4 vCPUs (AMD EPYC).", "Together these used 50 vCPU-minutes."]}}